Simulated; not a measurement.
{"formula": "Na3ScSb2Se6", "space_group": "C2/m", "property": "effective masses", "method": {"name": "r²SCAN+rVV10 without spin–orbit coupling or phonons, as the bare bands' conductivity masses, averaged over each edge's carriers at 300 K", "program": "The DFT code and BoltzTraP2 26.3.1", "known_error": "In our tests against HSE06 with spin–orbit coupling, r²SCAN's mean masses were 8% off for the electrons of 12 semiconductors and 13% off for the holes of nine, which were mostly too light."}, "notes": ["A carrier's mass is the harmonic mean over directions.", "The distance to the next band is the least at one k-point, among the states within 0.1 eV of the edge.", "Spin–orbit coupling on its heavy atoms can change the masses markedly.", "Coordinates of k are in the reciprocal axes of the conventional cell.", "The remaining notes are on the crystal's structure and ground state.", "The gap in r²SCAN+rVV10 is typically 20 to 30% too narrow, by our tests."], "structure": {"cell": {"a": 7.031, "b": 12.184, "c": 7.247, "beta": 108.91}, "sites": [["Na", "2a", 0, 0, 0], ["Na", "4g", 0, 0.3262, 0], ["Sc", "2d", 0, 0.5, 0.5], ["Sb", "4h", 0, 0.1655, 0.5], ["Se", "4i", 0.2571, 0, 0.7303], ["Se", "8j", 0.2361, 0.3402, 0.7286]], "relaxed_in": "r²SCAN+rVV10", "starting_structure": "a calculated one from the Alexandria database"}, "values": {"electron_mass_mₑ": 0.5, "electron_masses_by_direction_mₑ": {"along a": 0.34, "along b": 0.35, "normal to the ab plane": 10}, "electron_density_of_states_mass_mₑ": 1.2, "effective_density_of_conduction_states_at_300_K_per_cm3": 3.4e+19, "conduction_bottom_at": "near k = (0, 0, 0.25)", "distance_to_the_next_conduction_band_eV": 0.54, "hole_mass_mₑ": 0.4, "hole_masses_by_direction_mₑ": {"at 2° from a": 0.2, "along b": 0.6, "at 2° from the normal to the ab plane": 1.5}, "hole_density_of_states_mass_mₑ": 0.76, "effective_density_of_valence_states_at_300_K_per_cm3": 1.6e+19, "valence_top_at": "zone-boundary point k = (0, 1, 0)", "distance_to_the_next_valence_band_eV": 0.85}, "ground_state": {"method": "r²SCAN+rVV10", "program": "dft", "energy_above_hull_meV_per_atom": 16, "magnetic_order": "none"}, "run_times": {"this_property": ["r²SCAN+rVV10 single point with band energies, 6 runs (12 atoms, 36 k-points): from 5 s (bands at 63 k-points) to 14 s (bands at 320 k-points) on 16 vCPUs (AMD EPYC), summing to 64 s.", "r²SCAN+rVV10 single point with band energies (12 atoms, 36 k-points, bands at 1 k-point): 13 s on 4 vCPUs (Intel Xeon).", "BoltzTraP2, band interpolation and Boltzmann transport (12 atoms, 4 bands, 701 irreducible k-points): 31 s on 4 vCPUs (AMD EPYC).", "Together these used 20 vCPU-minutes."]}}